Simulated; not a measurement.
{"formula": "Rb2PtTe2", "space_group": "Immm", "property": "lattice thermal conductivity", "of": {"temperature_K": 300}, "method": {"name": "the phonons' Boltzmann equation with three-phonon, four-phonon and isotope scattering, and wave-like tunnelling between branches, on forces from r²SCAN+rVV10", "program": "The DFT code, phono3py 4.13 and FourPhonon 1.3, with our own scripts for the force constants", "known_error": "In our test of r²SCAN near 300 K on 44 crystals that are bonded in three dimensions, it lay typically 13% above single crystals' measured values and 50% above polycrystals', and one in ten was off by a factor of 2."}, "notes": ["The crystal is taken as perfectly ordered, and any mixing of its elements on one kind of site, as in a solid solution, would usually lower the conductivity, and greatly if their masses differ widely.", "The conductivity is a mean over directions, for the perfect lattice as it is at 0 K, whether or not that survives to this temperature.", "The force constants were fitted to the forces in 138 randomly displaced supercells, with Born charges found by perturbation theory with r²SCAN.", "The strongest bonds set the cubic forces' share, which says little of a loosely held atom.", "The carriers' medians are weighted by the heat that each mode carries, and that of the free path needn't be the product of the other two. These medians follow whichever modes still carry the heat, so more scattering can raise them.", "The carriers' speed along a direction is only its part that way, and the figures that name no direction are of the mean.", "Branches are counted from the lowest at each wavevector.", "The phonons' mesh has 2,646 wavevectors, and a listed mode's share of the heat is that of all its equivalent wavevectors together. The modes nearest Γ also stand for the longer waves that the mesh misses, so their shares, and those of the lowest frequencies, depend on the mesh.", "Tunnelling between branches is in the conductivity, and is left out of the shares of the heat and of the medians.", "Wavevectors q are in the reciprocal axes of the conventional cell.", "The values leave out spin–orbit coupling.", "The remaining notes are on the crystal's structure and ground state.", "Without spin–orbit coupling, a narrow gap in r²SCAN+rVV10 of a compound of Sb, Te, Hg or Tl can be too wide as well as too narrow."], "structure": {"cell": {"a": 3.998, "b": 8.076, "c": 10.631}, "sites": [["Rb", "4i", 0, 0, 0.2976], ["Pt", "2b", 0, 0.5, 0.5], ["Te", "4g", 0, 0.216, 0]], "relaxed_in": "r²SCAN+rVV10", "starting_structure": "a calculated one from the Materials Project"}, "values": {"conductivity_W_per_m_K": 1.9, "conductivity_by_axis_W_per_m_K": {"a": 3.5, "b": 1.0, "c": 1.2}, "isotopically_pure_conductivity_W_per_m_K": 1.9, "conductivity_in_100_nm_grains_W_per_m_K": 1.3, "conductivity_by_axis_within_one_100_nm_grain_W_per_m_K": {"a": 2.5, "b": 0.76, "c": 0.83}, "frequency_below_which_heat_is_carried_in_100_nm_grains_cm-1": {"50%": 37, "90%": 79}, "percent_of_heat_by_the_lowest_three_branches_in_100_nm_grains": 69, "lattice_thermal_diffusivity_mm2_per_s": 1.6, "isochoric_heat_capacity_MJ_per_m3_K": 1.18, "heat_carriers": {"median_free_path_nm": 21, "median_speed_km_per_s": 1.7, "median_lifetime_ps": 11, "percent_of_heat_capacity_that_carries_half_the_heat": 1.5}, "heat_carriers_along_the_best_direction": {"median_speed_km_per_s": 2.0, "median_lifetime_ps": 10, "percent_of_heat_capacity_that_carries_half_the_heat": 0.78}, "heat_carriers_along_the_worst_direction": {"median_speed_km_per_s": 1.0, "median_lifetime_ps": 13, "percent_of_heat_capacity_that_carries_half_the_heat": 0.69}, "frequency_below_which_heat_is_carried_cm-1": {"50%": 30, "90%": 71}, "percent_of_heat_by_frequency_cm-1": {"0 to 10": 6, "10 to 20": 31, "20 to 30": 14, "30 to 40": 15, "40 to 50": 11, "50 to 60": 7, "60 to 70": 6, "70 to 80": 4, "80 to 90": 2, "over 90": 5}, "percent_of_heat_by_branch": {"1": 26, "2": 25, "3": 27, "4": 6, "5": 4, "6": 3, "7 to 15": 10}, "modes_that_carry_the_most_heat": [{"branch": 3, "at": "q = (1/21, 0, 0)", "equivalent_wavevectors": 2, "frequency_cm-1": 15, "speed_km_per_s": 3.8, "lifetime_ps": 190, "percent_of_heat": 4.5}, {"branch": 3, "at": "q = (1/21, 0, 1/7)", "equivalent_wavevectors": 4, "frequency_cm-1": 16, "speed_km_per_s": 3.5, "lifetime_ps": 90, "percent_of_heat": 3.5}, {"branch": 2, "at": "q = (1/21, 0, 2/7)", "equivalent_wavevectors": 4, "frequency_cm-1": 15, "speed_km_per_s": 3.4, "lifetime_ps": 89, "percent_of_heat": 2.5}, {"branch": 2, "at": "q = (0, 1/9, 1/7)", "equivalent_wavevectors": 4, "frequency_cm-1": 9, "speed_km_per_s": 1.4, "lifetime_ps": 280, "percent_of_heat": 1.7}, {"branch": 2, "at": "q = (1/21, 0, 1/7)", "equivalent_wavevectors": 4, "frequency_cm-1": 11, "speed_km_per_s": 2.2, "lifetime_ps": 100, "percent_of_heat": 1.6}, {"branch": 3, "at": "q = (0, 0, 1/7)", "equivalent_wavevectors": 2, "frequency_cm-1": 12, "speed_km_per_s": 2.6, "lifetime_ps": 100, "percent_of_heat": 1.4}, {"branch": 3, "at": "q = (0, 1/9, 0)", "equivalent_wavevectors": 2, "frequency_cm-1": 11, "speed_km_per_s": 2.4, "lifetime_ps": 120, "percent_of_heat": 1.3}, {"branch": 3, "at": "q = (2/21, 0, 1/7)", "equivalent_wavevectors": 4, "frequency_cm-1": 30, "speed_km_per_s": 3.5, "lifetime_ps": 37, "percent_of_heat": 1.2}], "heat_capacity_weighted_anharmonic_linewidth_percent_of_frequency": 2.4, "cubic_forces_at_classical_thermal_displacements_percent_of_harmonic": 22, "four_phonon_percent_of_heat_carrying_phonons_scattering": 13, "tunnelling_percent_of_conductivity": 3}, "ground_state": {"method": "r²SCAN+rVV10", "program": "dft", "energy_above_hull_meV_per_atom": 0, "magnetic_order": "none"}, "notes_on_the_results": {"notes": ["The conductivity would be 17% higher without four-phonon scattering, and 3% lower in the relaxation-time approximation.", "Our own correction for the longest sound waves, which phono3py's mesh samples poorly, gives 8% of the conductivity.", "The grains' walls are taken to scatter every phonon. The conductivity in grains includes 0.06 W/(m K) of tunnelling, which was calculated again with the walls' scattering added to the modes' widths. The values by axis within one grain include tunnelling.", "Tunnelling isn't calculated again for the mean values without four-phonon scattering and with one isotope of each element, but is held at 0.06 W/(m K).", "By the fitted force constants, the lowest optical mode at Γ is 41 cm⁻¹, with 59% of its kinetic energy on Te and 41% on Rb; and the lowest mode of the waves that double the cell, at the zone-boundary point q = (0, 0, 1), is 9 cm⁻¹, moving the atoms mostly along a, with 44% of its kinetic energy on Te, 31% on Pt and 25% on Rb. Under 40 cm⁻¹ the fit can be off by tens of cm⁻¹, and can hide a weak instability. A mode can be low because its atoms are heavy, so these shares needn't show which atom is held most loosely.", "A separate calculation of its harmonic spectrum, by frozen waves, found no imaginary mode at its own wavevectors."]}, "run_times": {"this_property": ["Drawing of randomly displaced supercells: 1 s on 4 vCPUs (AMD EPYC).", "r²SCAN+rVV10 single point, 72 runs: from 16 s (20 atoms, 2×2×2 k-mesh) to 26 s (25 atoms, 2×2×2 k-mesh) on 4 vCPUs (AMD EPYC), summing to 26 min.", "r²SCAN+rVV10 single point, 70 runs: from 9 s (25 atoms, 9 k-points) to 22 s (30 atoms, 18 k-points) on 16 vCPUs (AMD EPYC), summing to 13 min.", "r²SCAN DFPT permittivity and Born charges with their ground state (5 atoms, 96 k-points, further k-points of its own for the field's response): 53 s on 4 vCPUs (Intel Xeon 6975P-C).", "phono3py and FourPhonon, phonon Boltzmann transport with three-phonon scattering and randomly sampled four-phonon processes, after a fit of force constants to given forces (5 atoms, 2,646 three-phonon q-points): 4.7 min on 16 vCPUs (AMD EPYC).", "Together these used 6.6 vCPU-hours."]}}